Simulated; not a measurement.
{"formula": "Hf3SiO8", "space_group": "I-42m", "property": "core-level shift in X-ray photoemission", "of": {"line": "Si 2p", "reference": "silicon, in space group 227"}, "method": {"name": "r²SCAN without spin–orbit coupling, with a core electron taken out of one atom in a supercell of 96 atoms, and the valence electrons relaxed (ΔSCF). Our own script subtracts the reference crystal's result", "program": "VASP 6.6.1, with our DFT code and pydefect 0.10.1 for a charged supercell's images", "known_error": "In our tests on 16 lines of oxides with a gap, 11 shifts were 0.4 to 1.5 eV above the measured ones, by 1.1 on average, and the others, which were Ti's and those of the narrow-gap Bi₂O₂Se, were up to 0.8 below them."}, "notes": ["The hole leaves the supercell charged. The screening part includes a correction of +0.47 eV for its periodic images, with the electrons' permittivity of 4.2 to 4.4 that our DFT code gives in r²SCAN.", "Where Si is bonded to oxygen or fluorine, as here, its line is less sure than usual. In our tests on oxides, a second code's shifts differed from VASP's by 0.3 to 0.5 eV.", "Counted from the valence band's top, as the known error's measurements of such crystals are too, a shift tells as much of that top as of the atom's charge. Counted from the Fermi level, as most spectra are, the line would lie higher by up to that top's real distance from the conduction band. The top is r²SCAN's, whose error differs between kinds of state, so a small shift between two crystals with unlike tops may be the functional's.", "The reference is counted from its valence band's top, so the shift is higher than it would be from its Fermi level, by up to its gap. The reference's hole is corrected for its periodic images, and that is subtracted with it.", "A positive shift is a higher binding energy than the reference's. The initial-state part is from the level's depth in the ground state, and the screening part is positive where the hole is screened less well than in the reference. Satellites, vibrations and surfaces are left out.", "The level's depth is from the crystal's own cell, and the screening part from two runs of the supercell with the same settings, with the hole and without. There the hole's atom is a species of its own, and the others may have softer PAW files.", "The reference was calculated at its measured structure.", "The remaining notes are on the crystal's structure and ground state.", "The gap in r²SCAN is typically 20 to 30% too narrow, by our tests."], "structure": {"cell": {"a": 4.934, "c": 10.405}, "sites": [["Hf", "2a", 0, 0, 0], ["Hf", "4d", 0, 0.5, 0.25], ["Si", "2b", 0, 0, 0.5], ["O", "8i", 0.19, 0.19, 0.1614], ["O", "8i", 0.2026, 0.2026, 0.4162]], "relaxed_in": "r²SCAN", "starting_structure": "an ordered model of a disordered alloy, made by putting other elements into a structure from the Materials Project or the Crystallography Open Database and relaxing it with the learned potential PET-OMat"}, "values": {"binding_energy_from_the_valence_band_top_eV": 99.57, "binding_energy_shift_eV": 0.78, "initial_state_part_eV": -1.05, "screening_part_eV": 1.83, "counted_from": "the valence band's top", "reference_counted_from": "the valence band's top"}, "ground_state": {"method": "r²SCAN", "program": "our DFT code", "energy_above_hull_meV_per_atom": 58, "magnetic_order": "none"}, "run_times": {"this_property": ["Our DFT code, r²SCAN DFPT permittivity and Born charges with their ground state (12 atoms, 75 k-points, further k-points of its own for the field's response): 19 s on 4 vCPUs (AMD EPYC).", "pydefect, image-charge correction, 2 runs: 2 s each on 4 vCPUs (AMD EPYC).", "Our DFT code, r²SCAN DFPT permittivity and Born charges with their ground state (2 atoms, 9×9×9 k-mesh, further k-points of its own for the field's response): 3 s on 4 vCPUs (AMD EPYC).", "Its runs, timed or not, include those on its reference."]}}